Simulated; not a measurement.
{"property": "how strain changes a hop's barrier", "host": "rhombohedral LaAlO3", "formula": "LaAlO3", "defect": "an interstitial Ga", "symbol": "Ga_i", "method": "Plane-wave PAW DFT, in a supercell of 160 sites with one k-point away from Γ, Gaussian smearing of 0.01 eV and no symmetry, at 0 K and without vibrations, dispersion or spin–orbit coupling. The starts are the lowest form and the highest saddle of the lowest path for long-range travel that a search with elastic bands had found in r²SCAN, without strain and with an older build. r²SCAN relaxed the atoms to 0.005 eV/Å without strain, and to 0.01 at each strain of the series. The saddle, to twice those forces, came from a minimum-mode search that tested its curvature and order once but not its ends, and was mostly followed by relaxations across that mode and our own Newton steps along it. HSE06 and PBEsol each moved the atoms again, without strain. Each method has its own lattice and elastic constants, and its cutoff's middle is 570 eV in r²SCAN, 510 eV in HSE06 and 510 eV in PBEsol. Each relaxed cell was searched for lower electronic states. A strained one starts from the unstrained structure and magnetic order, so another form may come lower under strain. Dipoles come from the stress less the perfect supercell's, averaged over the defect's own symmetry. Charged formation energies have Kumagai and Oba's correction, with r²SCAN's static permittivity and its slope in the strain. Their dipoles take the band edge's own slope, in place of the program's estimated offset. A barrier is a plain difference of energies.", "known_error": "This kind missed its check against measurements. The main methods missed five measured migration volumes, all small, by 93% of their mean size on average. Only one was in a host with a gap, germanium, where r²SCAN has the right sign but over twice the size. No saddle's anisotropy was checked. A migration volume can depend on the supercell's size, mostly in oxides and Ge. In r²SCAN a larger supercell changed 13 of 77 migration volumes by over 10% and 0.5 Å³, with a median of 19% among those. Ten of them were among the 32 in oxides, and two among the five in Ge.", "definitions": "Strain and stress are positive in tension. The conventional cell's a lies along x and its b in the plane of x and y, and tensors are listed as xx, yy, zz, yz, xz and xy. The elastic dipole is minus the formation energy's slope in the strain, with the atoms' chemical potentials fixed. The relaxation volume is that energy's slope in the pressure, where 1 Å³ is 6.24 meV/GPa. It's the crystal's change of volume at a fixed number of sites. An atom's listed neighbours are only its nearest, and may leave out bonds that are over about a tenth longer. A charged defect's values depend on where its electrons go, and have the Fermi level tied to the valence band's top unless they name the conduction band. Where a strain splits either edge, dipoles and slopes take its mean. The barrier is the saddle's energy over the lowest form's, which needn't lie beside it, and leaves out the defect's formation. The migration dipole is the saddle's less the mean over the lowest form's orientations, and a positive migration volume means that pressure raises the barrier. Under biaxial strain the crystal is a film on the named plane with a free face, and under uniaxial stress a bar along the named direction with free sides, both by linear elasticity. Slopes are for the printed orientation under each equivalent plane or direction. The series takes at each sign the one that lowers the energy most, as if the defect could turn, and does so for the form and the saddle separately, so it gives the easiest copy of this hop, which needn't be enough for long-range travel. The barrier's slopes hold only while a strain splits the lowest form's orientations by less than kT.", "notes": ["This host's stress is far from linear in a strain of 1%, so its elastic constants, and the volumes and slopes that rest on them, are rough.", "The search for this path had a lower r²SCAN barrier in a larger supercell, so the barrier here, and any rate from it, probably depends on the cell's size.", "Another path's top lay within 0.15 eV of this saddle, and could come lower under strain.", "This charge needn't be the stable one at a given Fermi level.", "The series changes the barrier by more than the margin at which the search met another form. No such rival was strained, so at the larger strains this needn't be the barrier to travel.", "Without strain, one such path runs only along one line, or any equivalent one, and the search found none as low that spreads further.", "The series has no value for the lowest form at a biaxial strain of -2% and a uniaxial strain of -1%, since the whole supercell distorted, so the strained host may not be stable around it.", "The series has no value for the saddle at a biaxial strain of -2%, since its run didn't finish.", "The series has no value for the saddle at a uniaxial strain of +1%, since the whole supercell distorted, so the strained host may not be stable around it."], "host_crystal": {"space_group": "R-3c", "a_b_c_Å": {"r²SCAN": [5.369, 5.369, 13.111], "HSE06": [5.359, 5.359, 13.07], "PBEsol": [5.354, 5.354, 13.05]}, "volume_per_atom_Å3": {"r²SCAN": 10.91, "HSE06": 10.83, "PBEsol": 10.8}, "bulk_modulus_GPa": {"r²SCAN": 200, "HSE06": 200, "PBEsol": 195}, "elastic_constants_in_r²SCAN_GPa": {"C11": 335, "C12": 164, "C13": 95, "C14": 47, "C24": -47, "C33": 427, "C44": 114, "C56": 47, "C66": 86}, "band_gap_eV": {"r²SCAN": 4.39, "HSE06": 5.46, "PBEsol": 3.94}, "gap_under_pressure_meV_per_GPa": {"r²SCAN": -5.9, "HSE06": -9.1, "PBEsol": -7.3}}, "lowest_form": {"charge": 3, "net_spin_μB": 0, "structure_in_r²SCAN": {"point_group_within_0.1_Å": "-1", "in_words": "One Ga lies between the sites, with 4 O at 1.83 to 1.84 Å and 2 La at 2.54 Å. The host's other largest moves are La by 0.65 Å and La by 0.65 Å.", "nearest_atoms_Å": ["Ga 0.00 0.00 0.00", "O 0.09 1.45 1.13", "O 1.39 0.70 -0.98", "O -1.39 -0.70 0.98", "O -0.09 -1.45 -1.13", "La -1.79 1.07 -1.46", "La 1.78 -1.07 1.46"]}, "Bader_charges_and_volumes_in_r²SCAN": "Ga +1.79 e and 6.9 Å³; the perfect host's Al +2.60 e and 3.0 Å³; the perfect host's La +2.14 e and 16.6 Å³; the perfect host's O -1.58 e and 11.6 Å³", "elastic_dipole_eV": {"r²SCAN": [27.3, 21.6, 29.7, -5.9, 10.5, -4.3], "HSE06": [26.3, 21.9, 31.1, -5.7, 10.9, -3.3], "PBEsol": [24.7, 22.0, 31.3, -4.9, 9.4, -2.0]}, "relaxation_volume_Å3": {"r²SCAN": 20.9, "HSE06": 21.1, "PBEsol": 21.2}, "relaxation_volume_with_the_Fermi_level_at_the_conduction_band_Å3": {"r²SCAN": 18.0, "HSE06": 16.7, "PBEsol": 17.7}}, "saddle": {"charge": 3, "net_spin_μB": 0, "structure_in_r²SCAN": {"point_group_within_0.1_Å": "1", "in_words": "One Ga lies between the sites, with 4 O at 1.74 to 1.97 Å, 2 Al at 2.40 to 2.51 Å and 1 La at 2.44 Å. The host's other largest moves are La by 0.76 Å, O by 0.48 Å, O by 0.38 Å and O by 0.34 Å.", "nearest_atoms_Å": ["Ga 0.00 0.00 0.00", "O -1.66 0.10 -0.51", "O 0.10 0.56 1.75", "O 0.27 -1.82 -0.18", "O 0.28 1.91 -0.38", "Al -1.26 1.86 0.83", "La 2.36 0.18 -0.59", "Al -1.20 -1.54 -1.58"]}, "Bader_charges_and_volumes_in_r²SCAN": "Ga +1.78 e and 6.8 Å³", "elastic_dipole_eV": {"r²SCAN": [51.7, 20.7, 26.4, -0.8, -5.2, 1.9], "HSE06": [51.4, 20.6, 27.1, -0.8, -5.2, 2.1], "PBEsol": [48.4, 19.5, 26.5, -0.6, -5.3, 1.5]}, "relaxation_volume_Å3": {"r²SCAN": 26.5, "HSE06": 26.6, "PBEsol": 25.9}, "relaxation_volume_with_the_Fermi_level_at_the_conduction_band_Å3": {"r²SCAN": 23.6, "HSE06": 22.2, "PBEsol": 22.4}}, "hop": {"largest_moves_between_its_ends": "Ga by (-0.3, 0.8, -1.1) Å", "barrier_eV": {"r²SCAN": 0.68, "HSE06": 0.49, "PBEsol": 0.53}, "migration_dipole_eV": {"r²SCAN": [27.4, -3.6, -3.2, -0.8, -5.2, 1.9], "HSE06": [27.5, -3.4, -3.9, -0.8, -5.2, 2.1], "PBEsol": [25.2, -3.7, -4.8, -0.6, -5.3, 1.5]}, "migration_volume_Å3": {"r²SCAN": 5.7, "HSE06": 5.6, "PBEsol": 4.8}, "slopes_of_the_barrier": {"meV_per_%_of_biaxial_strain": {"(0 0 1)": {"r²SCAN": -253, "HSE06": -258, "PBEsol": -237}}, "meV_per_%_of_strain_under_uniaxial_stress": {"[1 0 0]": {"r²SCAN": -302, "HSE06": -302, "PBEsol": -288}, "[1 1 0]": {"r²SCAN": 12, "HSE06": 9, "PBEsol": 31}, "[0 1 0]": {"r²SCAN": 120, "HSE06": 122, "PBEsol": 165}}}, "classical_rates_with_an_assumed_prefactor_of_1e13_per_s": {"at_400_°C": {"log10_of_hops_per_s": {"r²SCAN": 7.9, "HSE06": 9.3, "PBEsol": 9.0}, "factor_at_1_GPa_of_pressure": {"r²SCAN": 0.54, "HSE06": 0.55, "PBEsol": 0.6}, "range_of_the_methods_in_decades": 1.4}}}, "agreement_of_the_methods": "Each of the defect's volumes and slopes has 3 methods. Of the 9 that aren't close to zero, they agree on every sign, and their range is a median 7% of the largest size.", "series_in_r²SCAN": {"hydrostatic_pressure": {"volume_change_%": [-1.5, 0.0, 1.5], "pressure_GPa": [3.11, 0.0, -2.89], "lowest_form": {"mean_distance_from_Ga_to_its_4_nearest_O_Å": [1.834, 1.838, 1.842]}, "saddle": {"mean_distance_from_Ga_to_its_3_nearest_O_Å": [1.805, 1.813, 1.822]}, "barrier_eV": [0.788, 0.68, 0.572]}, "biaxial_strain_on_(0 0 1)": {"strain_%": [-2.0, -1.0, 0.0, 1.0, 2.0], "stress_GPa": [-9.87, -4.75, 0.0, 4.41, 8.51], "volume_change_per_unit_strain": 1.56, "lowest_form": {"mean_distance_from_Ga_to_its_4_nearest_O_Å": [null, 1.834, 1.838, 1.843, 1.847]}, "saddle": {"mean_distance_from_Ga_to_its_3_nearest_O_Å": [null, 1.807, 1.813, 1.816, 1.819]}, "barrier_eV": [null, 0.938, 0.68, 0.434, 0.202]}, "uniaxial_stress_along_[1 0 0]_unless_another_is_named": {"strain_%": [-1.0, 0.0, 1.0], "stress_GPa": [-2.92, 0.0, 3.09], "volume_change_per_unit_strain": 0.35, "lowest_form": {"mean_distance_from_Ga_to_its_4_nearest_O_Å": [null, 1.838, 1.838]}, "saddle": {"direction": ["[0 1 0]", null, null], "mean_distance_from_Ga_to_its_3_nearest_O_Å": [1.806, 1.813, null]}, "barrier_eV": [null, 0.68, null]}}, "run_times": ["r²SCAN relaxation and search for lower states of the perfect supercell, in the DFT code (160 atoms): 339 s on 8 vCPUs (AMD EPYC).", "r²SCAN relaxation and search for lower states, in the DFT code (161 atoms): 313 s on 8 vCPUs (AMD EPYC 9755).", "r²SCAN relaxations and searches for lower states under strain of the perfect supercell, in the DFT code, 5 runs (160 atoms): 477 to 950 s each on 8 vCPUs (AMD EPYC).", "r²SCAN relaxations and searches for lower states under strain, in the DFT code (161 atoms): 4,211 s on 8 vCPUs (Intel Xeon).", "r²SCAN saddle search and search for lower states, in the DFT code (161 atoms): 1,019 s on 8 vCPUs (AMD EPYC).", "r²SCAN saddle searches and searches for lower states under strain, in the DFT code (161 atoms): 4,278 s on 8 vCPUs (AMD EPYC 9755).", "HSE06 relaxation and search for lower states of the perfect supercell, in the DFT code (160 atoms): 37 s on one H200.", "HSE06 relaxation and search for lower states, in the DFT code (161 atoms): 31 s on one H100.", "HSE06 saddle search and search for lower states, in the DFT code (161 atoms): 31 s on one H100.", "PBEsol relaxation and search for lower states of the perfect supercell, in the DFT code (160 atoms): 165 s on 8 vCPUs (AMD EPYC).", "PBEsol relaxation and search for lower states, in the DFT code (161 atoms): 158 s on 8 vCPUs (AMD EPYC 9755).", "PBEsol saddle search and search for lower states, in the DFT code (161 atoms): 286 s on 8 vCPUs (AMD EPYC 9755)."]}